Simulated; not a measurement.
{"formula": "Tl2GeSe2S", "space_group": "C2/m", "property": "orbital make-up of the electronic states", "method": {"name": "r²SCAN+rVV10, with Löwdin's projections of the states", "program": "our DFT code", "known_error": "In our tests on 61 crystals, our DFT code and VASP agreed within 0.05 eV on a centre and 1 point on a share nine times in ten, but another choice of orbitals often changes a share by 10 to 60% of itself, and typically moves a centre by 0.1 eV, or by 0.3 for an early metal's d and 0.7 for a metal's p."}, "notes": ["Our DFT code projects the states on free atoms' orbitals, made orthogonal by Löwdin's method, and our own script averages over energy, so counts and shares are approximate.", "A shell's centre is the mean energy of the middle 80% of its filled states, over all its element's atoms, and its marks are the means around their 10% and 90% points. Its count includes its share of the bonds, so a formally empty shell has one too.", "Energies are from the valence-band top, and states are counted down to −17 eV. A shell may have gaps between its marks, so its centre is a mean and needn't be a level. Weight in a distant band can pull a mark far out, and the centre too.", "The shares of the highest filled and the lowest empty state are means over any states that are degenerate with them. Those within 0.3 eV can differ, since a flatter band nearby can outweigh that state.", "The rest of the states lies in shells that aren't named, such as most elements' outer s, or in no orbital, as between the atoms.", "These states are calculated without spin–orbit coupling, which would split Se 4p and Tl 6p.", "The remaining notes are on the crystal's structure and ground state.", "The gap in r²SCAN+rVV10 is typically 20 to 30% too narrow, by our tests."], "values": {"filled_shells": {"Tl 6s": {"electrons_per_atom": 1.9, "centre_eV": -4.35, "lower_mark_eV": -5.8, "upper_mark_eV": -0.8}, "Tl 6p": {"electrons_per_atom": 0.9, "centre_eV": null, "lower_mark_eV": null, "upper_mark_eV": -0.8}, "Ge 4s": {"electrons_per_atom": 1.2, "centre_eV": -9.8, "lower_mark_eV": -14.9, "upper_mark_eV": -6.2}, "Ge 4p": {"electrons_per_atom": 2.2, "centre_eV": null, "lower_mark_eV": null, "upper_mark_eV": -2.6}, "Se 4p": {"electrons_per_atom": 4.5, "centre_eV": -2.02, "lower_mark_eV": -5.4, "upper_mark_eV": -0.5}, "S 3p": {"electrons_per_atom": 4.5, "centre_eV": -2.98, "lower_mark_eV": -6.7, "upper_mark_eV": -1.1}}, "shares_within_0.3_eV_of_the_valence_band_top_percent": {"Se 4p": 66, "Tl 6s": 22, "Tl 6p": 6, "S 3p": 4, "Ge 4p": 1, "the rest": 2}, "shares_within_0.3_eV_of_the_conduction_band_bottom_percent": {"Tl 6p": 33, "Ge 4s": 22, "Se 4p": 17, "S 3p": 14, "Ge 4p": 4, "Tl 6s": 3, "the rest": 6}, "shares_of_the_highest_filled_state_percent": {"Se 4p": 65, "Tl 6s": 26, "Tl 6p": 5, "S 3p": 2, "the rest": 1}, "shares_of_the_lowest_empty_state_percent": {"Tl 6p": 41, "Ge 4s": 22, "Se 4p": 13, "S 3p": 13, "Tl 6s": 4, "Ge 4p": 3, "the rest": 5}}, "structure": {"cell": {"a": 12.69, "b": 6.692, "c": 9.441, "beta": 122.26}, "sites": [["Tl", "4i", 0.11, 0, 0.3883], ["Tl", "4i", 0.2902, 0, 0.1637], ["Ge", "4i", 0.3886, 0, 0.8196], ["Se", "4i", 0.1855, 0, 0.7598], ["Se", "4i", 0.4092, 0, 0.5907], ["S", "4g", 0, 0.2483, 0]], "relaxed_in": "r²SCAN+rVV10", "starting_structure": "a calculated one from the Open Quantum Materials Database"}, "ground_state": {"method": "r²SCAN+rVV10", "program": "our DFT code", "energy_above_hull_meV_per_atom": 0, "magnetic_order": "none"}, "notes_on_the_results": {"notes": ["Part of Tl 6p lies far down, among the s bands, which pull its lower mark down to −13.0 eV, and can pull its centre too, which comes out at −3.76 eV, so neither is given as a value.", "Part of Ge 4p lies far down, among the s bands, which pull its lower mark down to −13.0 eV, and can pull its centre too, which comes out at −6.14 eV, so neither is given as a value."]}, "run_times": {"this_property": ["Our DFT code, r²SCAN+rVV10 single point with density of states (12 atoms, 5×5×5 k-mesh, 10×10×10 k-mesh for the density of states): 30 s on 16 vCPUs (AMD EPYC)."]}}